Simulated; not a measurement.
{"case": "Be in place of Ge at the interface of GaAs on Ge(001)", "method": "The results below are calculated by density functional theory, and not measured. Each follows the name of its functional. The learned potential PET-MAD relaxed 132 starting structures. From its lowest and displacements of the best, r²SCAN in our DFT code (PAW, 500 eV, Gaussian smearing of 0.1 eV) relaxed 13 to 0.02 eV/Å on a shifted 3×3 k-mesh, and gave the listed sites' values on 7×7. The cell keeps the clean superlattice's size. HSE06, also in our DFT code, ran on the whole cell at r²SCAN's structures. Its value is its difference from r²SCAN on 2×2, added to r²SCAN's. Taking that on 2×2 with another shift instead moves the energies and shifts that are given by up to 0.02 eV. Band edges are the bulk crystal's in the same functional, placed in the cell by the potential at its atoms. For the lower density, only each region's lowest site, and any undistorted rival of a distorted one, were relaxed again by r²SCAN in a wider cell, with spin where they had it and values on 4×4. The meshes leave a change of under about 0.03 eV between the densities unresolved. A site has spin only where a moment is given. Nothing has spin–orbit coupling.", "check_against_measurements": "Eight partition energies, of B, P and As between Si or Ge and SiGe and of Be and Zn at junctions on GaAs and InP, were compared with values worked out from measured concentrations, after scaling to the measured alloy where that differed. r²SCAN had the preferred side right in all eight and missed them by 0.05 eV (root mean square), and HSE06 by 0.07 eV, against 0.12 eV for guessing no preference. Arsenic was tested only against Ge, and the values on Si are means over two ordered alloys, of which that with 25% Ge gave P no preference. No measurement tested the segregation energies to the interface itself, the shifts, the offsets, any interstitial, any other dopant or host, or any other sort of junction.", "numerical_checks": "In 13 cases at such junctions, r²SCAN single points in VASP came within 0.02 eV of our DFT code's for one segregation energy each and any shift, and a finer k-mesh moved those by up to 0.02 eV. A longer search found no lower site for that energy. In eight more, with Li, Na, Cu, Br, Tl, Pb, Sc and Cd, r²SCAN in VASP came within 0.03 eV.", "limits": "This is one ordered interface at 0 K, with one dopant atom in each cell. It has no steps, dislocations, vacancies, clusters or second phases, which can dominate a real sample, and nothing tests whether so much of the dopant would dissolve.", "interface": "Calculated figures here are r²SCAN's, unless another method is named. The cell is a coherent (001) superlattice of 28 Å of Ge and 28 Å of GaAs, in the diamond and zinc-blende structures, at r²SCAN's lattice constant of Ge (a = 5.676 Å). The GaAs is stretched by 0.2% in the plane. Each interface has one plane of Ge and Ga in a chequered pattern, between a plane of Ge and one of As, which keeps it neutral. In r²SCAN the clean cell has a gap of only 0.23 eV on a k-mesh through Γ, so a small shift of the bands can move charge between the layers. The atoms and the period were relaxed in r²SCAN from the ideal lattice's sites. No other arrangement was tried, and there are no dislocations.", "definitions": "The segregation energy is that of the cell with Be on the lowest site found at the interface, less that with it on the lowest found in one side's interior, both in place of Ge. It is negative where the dopant prefers the interface, which reaches from about 3.5 Å under the boundary to 3.6 Å over it. The boundary is the height at which Ge, below, meets GaAs. The energies in sites count from that lowest site at the interface. Every cell is neutral and has one dopant, so in an interior too the dopants form a sheet. Its carriers can pass to the other side, 1 to 2 nm away, so that reference isn't a bulk crystal's at a set Fermi level. The shift is the rise that the dopant gives to the bands of GaAs against those of Ge, from the electrostatic potential at each side's deep atoms, followed along its slope to the boundary. Only one of the cell's two interfaces is doped. An offset is the edge of GaAs less that of Ge. Be was also tried as an interstitial, with DFT only where the potential put that near the lowest. Sites that replace different atoms are compared at the chemical potentials that the crystals Ge and GaAs set. It wasn't tried in place of Ga or As, where it may lie lower.", "dopant_density_in_1e14_per_cm2": 1.55, "segregation_energy_eV": {"from the interior of Ge": {"r2SCAN": -0.56, "HSE06": -0.6}}, "band_offset_shift_eV": {"r2SCAN": null, "HSE06": null}, "lowest_site_at_the_interface": {"relaxed_in": "r2SCAN", "place": "the first atomic layer of Ge", "sort": "in place of Ge", "height_over_the_boundary_A": 0.2, "neighbours": "2 As at 2.25 Å and 2 Ge at 2.37 to 2.38 Å", "replaces_atom": 79}, "band_offsets_eV": {"r2SCAN": {"clean": {"valence": -0.75, "conduction": -0.16}}, "HSE06": {"clean": {"valence": -0.8, "conduction": -0.23}}}, "at_a_lower_density_in_r2SCAN": {"dopant_density_in_1e14_per_cm2": 0.78, "segregation_energy_eV": {"from the interior of Ge": -0.66}, "band_offset_shift_eV": null, "neighbours_at_the_interface": "2 As at 2.27 Å and 2 Ge at 2.31 Å"}, "sites": [{"relaxed_in": "r2SCAN", "place": "the interior of Ge", "sort": "in place of Ge", "height_over_the_boundary_A": -15.6, "neighbours": "4 Ge at 2.26 Å", "replaces_atom": 33, "counts_as_the_interface": false, "energy_eV": {"r2SCAN": 0.56, "HSE06": 0.6}}, {"relaxed_in": "r2SCAN", "place": "the seventh atomic layer of Ge", "sort": "in place of Ge", "height_over_the_boundary_A": -8.5, "neighbours": "4 Ge at 2.25 to 2.26 Å", "replaces_atom": 53, "counts_as_the_interface": false, "energy_eV": {"r2SCAN": 0.57}}, {"relaxed_in": "r2SCAN", "place": "the third atomic layer of Ge", "sort": "in place of Ge", "height_over_the_boundary_A": -2.8, "neighbours": "4 Ge at 2.23 to 2.30 Å", "replaces_atom": 69, "counts_as_the_interface": true, "energy_eV": {"r2SCAN": 0.69}, "band_offset_shift_eV": {"r2SCAN": null}}, {"relaxed_in": "r2SCAN", "place": "the second atomic layer of Ge", "sort": "in place of Ge", "height_over_the_boundary_A": -1.5, "neighbours": "3 Ge at 2.22 to 2.28 Å and 1 Ga at 2.41 Å", "replaces_atom": 73, "counts_as_the_interface": true, "energy_eV": {"r2SCAN": 0.71}, "band_offset_shift_eV": {"r2SCAN": null}}, {"relaxed_in": "r2SCAN", "place": "the first atomic layer of Ge", "sort": "in place of Ge", "height_over_the_boundary_A": 0.2, "neighbours": "2 As at 2.25 Å and 2 Ge at 2.37 to 2.38 Å", "replaces_atom": 79, "counts_as_the_interface": true, "energy_eV": {"r2SCAN": 0.0, "HSE06": 0.0}, "band_offset_shift_eV": {"r2SCAN": null, "HSE06": null}}], "change_in_an_electrons_potential_energy": {"about": "In r²SCAN, with the dopant on that lowest site: the median over the other atoms in slices of 4 Å, against the deep atoms of Ge.", "height_over_the_boundary_A": [-25, -22, -18, -14, -10, -6, -2, 2, 6, 10, 14, 18, 22, 26, 28], "eV": [-0.01, -0.03, -0.03, -0.01, 0.05, 0.21, 0.4, 0.6, 0.5, 0.39, 0.3, 0.21, 0.14, 0.08, 0.02]}, "why_null": ["For r²SCAN's shift, HSE06's shift, the lower density's shift and a shift in sites: the doped cell has a partly filled band or bent bands, so that the shift depends on where it's read."], "structures": {"about": "Cartesian positions in Å, both relaxed in r²SCAN. The doped one has the lowest site at the interface, and began from PET-MAD's relaxed structure. Atoms count from 1.", "cell": [[8.0271, 0.0, 0.0], [0.0, 8.0271, 0.0], [0.0, 0.0, 56.6825]], "boundary_z": 27.61, "clean": ["Ge 1.981 0.001 0.694", "Ge 5.995 4.014 0.694", "Ge 6.045 0.001 0.694", "Ge 2.031 4.014 0.694", "Ge 2.006 2.007 2.114", "Ge 6.020 6.021 2.114", "Ge 2.006 6.021 2.114", "Ge 6.020 2.007 2.114", "Ge 4.013 2.020 3.535", "Ge -0.001 6.034 3.535", "Ge 4.013 6.009 3.535", "Ge -0.001 1.995 3.535", "Ge -0.001 0.001 4.963", "Ge 4.013 4.015 4.963", "Ge 4.013 0.001 4.942", "Ge -0.001 4.015 4.942", "Ge 2.011 0.001 6.373", "Ge 6.024 4.015 6.373", "Ge 6.015 0.001 6.373", "Ge 2.001 4.015 6.373", "Ge 2.006 2.008 7.792", "Ge 6.020 6.022 7.792", "Ge 2.006 6.022 7.792", "Ge 6.020 2.008 7.792", "Ge 4.013 2.010 9.212", "Ge -0.001 6.024 9.212", "Ge 4.013 6.020 9.212", "Ge -0.001 2.007 9.212", "Ge -0.001 0.002 10.633", "Ge 4.013 4.015 10.633", "Ge 4.013 0.002 10.630", "Ge -0.001 4.015 10.630", "Ge 2.006 0.002 12.051", "Ge 6.020 4.015 12.051", "Ge 6.019 0.002 12.051", "Ge 2.005 4.015 12.052", "Ge 2.006 2.009 13.471", "Ge 6.019 6.022 13.471", "Ge 2.006 6.022 13.471", "Ge 6.019 2.009 13.471", "Ge 4.013 2.008 14.891", "Ge -0.001 6.021 14.891", "Ge 4.013 6.023 14.891", "Ge -0.001 2.009 14.891", "Ge -0.001 0.002 16.309", "Ge 4.013 4.015 16.309", "Ge 4.013 0.002 16.312", "Ge -0.001 4.015 16.312", "Ge 2.004 0.002 17.730", "Ge 6.017 4.015 17.730", "Ge 6.021 0.002 17.730", "Ge 2.008 4.015 17.730", "Ge 2.006 2.008 19.150", "Ge 6.019 6.022 19.150", "Ge 2.006 6.022 19.150", "Ge 6.019 2.008 19.150", "Ge 4.013 2.003 20.569", "Ge -0.001 6.017 20.569", "Ge 4.013 6.026 20.569", "Ge -0.001 2.013 20.569", "Ge -0.001 0.001 21.979", "Ge 4.013 4.015 21.979", "Ge 4.012 0.001 22.000", "Ge -0.001 4.015 22.000", "Ge 1.993 0.001 23.407", "Ge 6.007 4.014 23.407", "Ge 6.032 0.001 23.407", "Ge 2.018 4.014 23.407", "Ge 2.006 2.007 24.828", "Ge 6.019 6.021 24.828", "Ge 2.006 6.021 24.828", "Ge 6.019 2.007 24.828", "Ge 4.012 2.032 26.247", "Ge -0.001 6.046 26.247", "Ge 4.012 5.996 26.247", "Ge -0.001 1.982 26.247", "Ga -0.001 0.000 27.627", "Ga 4.013 4.014 27.627", "Ge 4.013 0.000 27.606", "Ge -0.001 4.014 27.606", "As 2.015 0.000 29.082", "As 6.029 4.013 29.082", "As 6.010 0.000 29.082", "As 1.997 4.013 29.082", "Ga 2.006 2.007 30.497", "Ga 6.020 6.020 30.497", "Ga 2.006 6.020 30.497", "Ga 6.019 2.006 30.497", "As 4.013 2.020 31.912", "As -0.001 6.034 31.912", "As 4.013 6.005 31.911", "As -0.001 1.992 31.912", "Ga -0.001 -0.001 33.339", "Ga 4.013 4.013 33.339", "Ga 4.013 -0.001 33.315", "Ga -0.001 4.013 33.315", "As 2.012 -0.001 34.741", "As 6.025 4.013 34.741", "As 6.014 -0.001 34.741", "As 2.001 4.013 34.741", "Ga 2.006 2.006 36.155", "Ga 6.020 6.019 36.155", "Ga 2.006 6.019 36.155", "Ga 6.020 2.006 36.155", "As 4.013 2.007 37.570", "As -0.001 6.021 37.570", "As 4.013 6.017 37.570", "As -0.001 2.004 37.570", "Ga 0.000 -0.001 38.985", "Ga 4.013 4.012 38.985", "Ga 4.013 -0.001 38.982", "Ga 0.000 4.012 38.982", "As 2.007 -0.001 40.398", "As 6.020 4.012 40.398", "As 6.019 -0.001 40.398", "As 2.006 4.012 40.398", "Ga 2.007 2.005 41.812", "Ga 6.020 6.019 41.812", "Ga 2.007 6.019 41.812", "Ga 6.020 2.005 41.812", "As 4.013 2.005 43.226", "As 0.000 6.018 43.226", "As 4.013 6.019 43.226", "As 0.000 2.006 43.226", "Ga 0.000 -0.001 44.639", "Ga 4.013 4.012 44.639", "Ga 4.013 -0.002 44.641", "Ga 0.000 4.012 44.641", "As 2.005 -0.001 46.054", "As 6.019 4.012 46.054", "As 6.022 -0.001 46.054", "As 2.008 4.012 46.054", "Ga 2.007 2.005 47.468", "Ga 6.020 6.019 47.468", "Ga 2.007 6.019 47.468", "Ga 6.020 2.005 47.468", "As 4.013 2.000 48.882", "As 0.000 6.014 48.882", "As 4.013 6.025 48.882", "As 0.000 2.011 48.882", "Ga 0.000 -0.001 50.284", "Ga 4.013 4.013 50.284", "Ga 4.013 -0.001 50.309", "Ga 0.000 4.013 50.309", "As 1.992 -0.001 51.712", "As 6.006 4.013 51.712", "As 6.034 -0.001 51.712", "As 2.021 4.013 51.712", "Ga 2.006 2.006 53.127", "Ga 6.020 6.020 53.127", "Ga 2.006 6.020 53.127", "Ga 6.020 2.006 53.127", "As 4.013 1.998 54.542", "As 0.000 6.011 54.542", "As 4.013 6.029 54.542", "As 0.000 2.016 54.542", "Ga 0.000 0.000 55.997", "Ga 4.013 4.014 55.997", "Ge 4.013 0.000 56.018", "Ge 0.000 4.014 56.018"], "doped": ["Ge 1.977 -0.019 0.743", "Ge 5.991 3.994 0.743", "Ge 6.042 -0.019 0.743", "Ge 2.028 3.994 0.743", "Ge 2.003 1.988 2.164", "Ge 6.016 6.001 2.164", "Ge 2.003 6.001 2.164", "Ge 6.016 1.988 2.164", "Ge 4.009 2.000 3.587", "Ge -0.004 6.014 3.587", "Ge 4.009 5.990 3.587", "Ge -0.004 1.976 3.587", "Ge -0.004 -0.018 5.017", "Ge 4.009 3.995 5.017", "Ge 4.009 -0.019 4.997", "Ge -0.004 3.995 4.996", "Ge 2.007 -0.018 6.429", "Ge 6.021 3.995 6.429", "Ge 6.012 -0.018 6.429", "Ge 1.998 3.995 6.429", "Ge 2.003 1.989 7.850", "Ge 6.016 6.002 7.850", "Ge 2.003 6.002 7.850", "Ge 6.016 1.989 7.850", "Ge 4.010 1.990 9.271", "Ge -0.004 6.003 9.271", "Ge 4.010 6.000 9.271", "Ge -0.004 1.986 9.271", "Ge -0.004 -0.019 10.694", "Ge 4.010 3.995 10.694", "Ge 4.010 -0.019 10.690", "Ge -0.004 3.995 10.691", "Ge 2.004 -0.020 12.114", "Ge 6.017 3.994 12.115", "Ge 6.016 -0.020 12.114", "Ge 2.003 3.994 12.114", "Ge 2.004 1.987 13.536", "Ge 6.017 6.001 13.536", "Ge 2.003 6.001 13.536", "Ge 6.017 1.987 13.536", "Ge 4.010 1.985 14.959", "Ge -0.003 6.000 14.958", "Ge 4.010 6.001 14.959", "Ge -0.003 1.986 14.958", "Ge -0.003 -0.021 16.380", "Ge 4.010 3.993 16.378", "Ge 4.010 -0.021 16.384", "Ge -0.003 3.993 16.380", "Ge 2.001 -0.022 17.806", "Ge 6.016 3.991 17.802", "Ge 6.020 -0.022 17.806", "Ge 2.005 3.991 17.802", "Ge 2.003 1.986 19.226", "Ge 6.018 5.996 19.225", "Ge 2.003 5.995 19.226", "Ge 6.018 1.986 19.226", "Ge 4.010 1.978 20.647", "Ge -0.003 5.988 20.648", "Ge 4.011 6.000 20.647", "Ge -0.003 1.991 20.648", "Ge -0.003 -0.025 22.051", "Ge 4.011 3.989 22.063", "Ge 4.010 -0.024 22.080", "Ge -0.003 3.989 22.089", "Ge 1.988 -0.027 23.480", "Ge 6.001 3.987 23.494", "Ge 6.033 -0.026 23.480", "Ge 2.020 3.987 23.493", "Ge 2.031 1.977 24.924", "Ge 5.991 5.997 24.924", "Ge 2.030 5.997 24.924", "Ge 5.991 1.977 24.925", "Ge 4.011 1.809 26.356", "Ge -0.004 6.043 26.305", "Ge 4.010 6.162 26.356", "Ge -0.002 1.929 26.305", "Ga -0.003 -0.028 27.756", "Ga 4.010 3.986 27.643", "Be 4.010 -0.029 27.860", "Ge -0.003 3.986 27.643", "As 2.097 -0.029 29.041", "As 6.023 3.986 29.111", "As 5.923 -0.027 29.040", "As 1.998 3.985 29.111", "Ga 1.997 1.930 30.497", "Ga 6.023 6.041 30.496", "Ga 1.997 6.040 30.497", "Ga 6.023 1.931 30.498", "As 4.010 1.991 31.915", "As -0.003 6.001 31.923", "As 4.010 5.979 31.914", "As -0.003 1.970 31.923", "Ga -0.003 -0.028 33.341", "Ga 4.010 3.985 33.338", "Ga 4.010 -0.029 33.317", "Ga -0.004 3.985 33.322", "As 2.008 -0.028 34.751", "As 6.021 3.985 34.751", "As 6.012 -0.028 34.751", "As 2.000 3.986 34.751", "Ga 2.003 1.979 36.163", "Ga 6.017 5.992 36.163", "Ga 2.003 5.992 36.163", "Ga 6.017 1.979 36.163", "As 4.010 1.981 37.584", "As -0.004 5.994 37.584", "As 4.010 5.992 37.584", "As -0.003 1.978 37.584", "Ga -0.003 -0.027 38.998", "Ga 4.010 3.987 38.998", "Ga 4.010 -0.027 38.996", "Ga -0.004 3.987 38.996", "As 2.004 -0.026 40.417", "As 6.017 3.988 40.417", "As 6.016 -0.026 40.417", "As 2.003 3.988 40.417", "Ga 2.003 1.981 41.830", "Ga 6.017 5.995 41.830", "Ga 2.003 5.995 41.830", "Ga 6.017 1.981 41.830", "As 4.010 1.982 43.250", "As -0.004 5.995 43.250", "As 4.010 5.996 43.250", "As -0.004 1.983 43.250", "Ga -0.004 -0.024 44.662", "Ga 4.010 3.989 44.662", "Ga 4.010 -0.024 44.665", "Ga -0.004 3.989 44.665", "As 2.002 -0.023 46.083", "As 6.015 3.990 46.083", "As 6.018 -0.023 46.083", "As 2.005 3.990 46.083", "Ga 2.003 1.984 47.497", "Ga 6.017 5.997 47.497", "Ga 2.003 5.997 47.496", "Ga 6.017 1.984 47.497", "As 4.010 1.979 48.917", "As -0.004 5.993 48.917", "As 4.010 6.004 48.917", "As -0.004 1.990 48.917", "Ga -0.004 -0.022 50.318", "Ga 4.010 3.992 50.318", "Ga 4.010 -0.022 50.342", "Ga -0.004 3.992 50.342", "As 1.989 -0.021 51.752", "As 6.002 3.992 51.752", "As 6.031 -0.021 51.752", "As 2.017 3.993 51.752", "Ga 2.003 1.986 53.165", "Ga 6.017 5.999 53.165", "Ga 2.003 5.999 53.165", "Ga 6.017 1.986 53.165", "As 4.010 1.978 54.586", "As -0.004 5.991 54.586", "As 4.010 6.010 54.586", "As -0.004 1.996 54.586", "Ga -0.004 -0.020 56.041", "Ga 4.010 3.994 56.041", "Ge 4.009 -0.020 56.063", "Ge -0.004 3.994 56.063"]}, "run_times": ["r²SCAN relaxation in our DFT code, 14 runs (160 atoms): 289 to 1,000 s each on 16 vCPUs (AMD EPYC, Intel Xeon).", "search of the dopant's sites with the learned potential PET-MAD (160 atoms): 306 s on 16 vCPUs (AMD EPYC).", "r²SCAN single point in our DFT code, 11 runs (160 atoms): 242 to 721 s each on 32 vCPUs (AMD EPYC).", "HSE06 single point in our DFT code, 6 runs (160 atoms): 139 to 206 s each on 32 vCPUs (AMD EPYC).", "r²SCAN single point in our DFT code, 6 runs (160 atoms): 86 to 191 s each on 16 vCPUs (AMD EPYC).", "r²SCAN relaxation in our DFT code, 3 runs (320 atoms): 435 to 497 s each on 32 vCPUs (AMD EPYC).", "r²SCAN single point in our DFT code, 3 runs (320 atoms): 727 to 806 s each on 60 vCPUs (AMD EPYC, Intel Xeon).", "r²SCAN band edges of a bulk crystal in our DFT code, 4 runs (2 atoms): 4 to 8 s each on 16 vCPUs (AMD EPYC).", "HSE06 band edges of a bulk crystal in our DFT code, 2 runs (2 atoms): 6 to 7 s each on 16 vCPUs (AMD EPYC)."]}